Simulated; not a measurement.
{"step": "Ru(Me-amd)2* → Ru(CH3NC(CH3)NCH2)(Me-amd)* + H*", "abbreviations": {"Me-amd": "N,N'-dimethylacetamidinate, C4H9N2"}, "face": "Ru(0001)", "about": "Part of a network of reactions for the thermal atomic layer deposition of Ru on itself. The slab was cut from the crystal at rev-vdW-DF2's lattice (a = 2.711, c = 4.276 Å), and is 6.4 Å thick, with its lowest 50% of atoms held. In rev-vdW-DF2's tests of this slab with Cl, CO and an adatom, a finer k-mesh than the energies' moved an energy of adsorption by up to 0.01 eV (0.5%), a wider cell (where the site was the same) by 0.01 eV (0.6%), and more held layers by 0.07 eV (3.3%), where the percentages are of those energies' mean size.", "method": "Plane-wave PAW DFT in our DFT code. rev-vdW-DF2 made the structures and vibrations, from starts that learned potentials proposed, and r²SCAN+rVV10, optB88-vdW and RPBE are single points on those structures. optB88-vdW is close kin to rev-vdW-DF2, so their agreement shows little, and RPBE has no dispersion, so it binds large fragments too weakly. A star marks what is adsorbed. Each fragment is alone in its cell on a clean face, where a film that grows is crowded and rough. Energies are electronic, with no zero-point energy unless they say so. The slab is Ru100, with its lowest 50 atoms held, in a cell of 1.59 nm² by 25 Å, with a dipole correction. Its k-mesh is 2×2 shifted for structures and 3×3 shifted for energies, which are extrapolated from a Gaussian smearing of 0.2 eV. Each energy had a search for lower electronic states. rev-vdW-DF2's also tested for a magnet, and the other methods have spin only where it found one. Wavenumbers are with the slab held still, so by the reduced mass the stretch of a bond to one of its atoms is too low, by up to about half where that atom is much the lighter. Reactants and products are each at their lowest found, and apart, from runs that aren't among those timed here. Atoms count as bonded within 1.22 times the sum of their covalent radii plus 0.1 Å, and hollows of different stacking aren't told apart.", "search": "The learned potential PET-MAD began 18 scans and 40 guesses with the bonds half made, and refined the lowest, which it also tried at 24 other places. Another learned potential climbed from 32 copies of the lowest tops. DFT tried 3 of the lowest paths, and a lower one may exist. Moves between sites and conformers are taken to be faster than the step. One calculator jumped between all these structures, which is the likely cause of any warning on its trajectory's energy.", "known_errors": ["Against 15 barriers of small molecules on Ru, Rh, Ir and NiAl, derived from measurements (three are those of functionals that match molecular beams, one of them RPBE), the mean absolute error was 0.41 eV (46% of the mean size) in rev-vdW-DF2, 0.50 (55%) in r²SCAN+rVV10, 0.35 (39%) in optB88-vdW and 0.16 (18%) in RPBE. On average rev-vdW-DF2 put the 7 from the gas 0.56 eV (77%) too low, the 5 splittings on the surface 0.29 eV (31%) too low and the 3 recombinations 0.28 eV (22%) too high. In rev-vdW-DF2, 29 differences between them of over 0.2 eV (0.87 on average) were 58% off, and 86% had the right sign. So rev-vdW-DF2 missed our pass mark (0.2 eV and 25%, with differences under 50% off and 85% right in sign). RPBE met it. Trends between faces are barely tested. No measured case had a halogen, a precursor or a large ligand, or was on Mo or a silicide.", "In all 26 whole reactions that were checked against tabulated enthalpies (of metal halides, carbonyls and RuO₄), all four methods put the way from the gaseous precursor to the film too far uphill, by a mean 1.6 to 1.9 eV a molecule (47% to 57% of the mean size). Their spread doesn't show this error, and how it's shared among the steps is unknown.", "A random 162 steps were searched again on PET-MAD alone, about three times as hard and from another seed. In rev-vdW-DF2 its top was over 0.1 eV lower (about 14% of a typical barrier) in 24, and that much higher in 11. Only 10 of the lower ones were converged saddles that lead to the products, and those were at most 0.5 eV lower.", "As a test of the program alone, VASP made r²SCAN+rVV10 single points on the same structures for 1099 steps of smaller fragments without spin. Its barriers differed from our DFT code's by a mean 0.004 eV (0.6% of their mean size), and by at most 0.03."], "outcome": "The top is a saddle that was converged on DFT's forces, with a negative curvature along its mode. DFT relaxations from its two sides gave the structures before and after it. Those could stop at 0.05 eV/Å, so either may be a shelf and no true minimum.", "top_above_the_reactants_eV": {"rev-vdW-DF2": 0.44, "r²SCAN+rVV10": 0.45, "optB88-vdW": 0.53, "RPBE": 0.57, "range": "0.13 eV, 26% of their mean size (0.09 eV without RPBE)"}, "reaction_energy_eV": {"rev-vdW-DF2": -0.43, "r²SCAN+rVV10": -0.47, "optB88-vdW": -0.33, "RPBE": -0.28, "range": "0.19 eV, 50% of their mean size (0.14 eV without RPBE)", "signs": "agree"}, "rates": {"about": "By transition-state theory, at kT/h over the highest in free energy of the top and the two sides, with no tunnelling, diffusion or count of equivalent paths. Where two fragments meet, a constant is per site, and is to be multiplied by both coverages. The adsorbate's atoms vibrate harmonically on a rigid slab, with imaginary modes and those under 50 cm⁻¹ raised to that, which understates the entropy of what is loosely bound.", "°C": [200, 300, 400], "forward": {"rev-vdW-DF2_zero_point_change_to_the_top_eV": -0.16, "rev-vdW-DF2_prefactor_over_the_top_at_300_°C_per_s": "5.9e+12", "log10_rate_constant_per_s": {"rev-vdW-DF2": [9.7, 10.3, 10.7], "r²SCAN+rVV10": [9.6, 10.2, 10.6], "optB88-vdW": [8.7, 9.5, 10.0], "RPBE": [8.3, 9.1, 9.7], "range": [1.4, 1.2, 1.0], "range_without_RPBE": [1.0, 0.8, 0.7]}}, "backward": {"rev-vdW-DF2_zero_point_change_to_the_top_eV": -0.01, "rev-vdW-DF2_prefactor_over_the_top_at_300_°C_per_s": "1.2e+13", "log10_rate_constant_per_s": {"rev-vdW-DF2": [3.8, 5.5, 6.7], "r²SCAN+rVV10": [3.3, 5.1, 6.3], "optB88-vdW": [3.9, 5.5, 6.7], "RPBE": [4.0, 5.6, 6.8], "range": [0.7, 0.5, 0.5], "range_without_RPBE": [0.6, 0.4, 0.4]}}}, "in_rev-vdW-DF2": {"apart": {"Ru(Me-amd)2*": "Ru to 4 Ru; N to 1 Ru (×4); C to 1 Ru (×2)", "Ru(CH3NC(CH3)NCH2)(Me-amd)*": "Ru to 3 Ru; C to 1 Ru (×3); N to 1 Ru (×4)", "H*": "H to 3 Ru"}, "along_the_path": {"before": {"eV_against_the_top_on_the_structures_mesh": -0.45, "parting_C2–H5_Å": 1.11, "bonded": "Ru to 4 Ru; N to 1 Ru (×4); C to 1 Ru (×2)"}, "top": {"eV_against_the_top_on_the_structures_mesh": 0.0, "parting_C2–H5_Å": 1.53, "bonded": "Ru to 3 Ru; C to 1 Ru (×3); H to 1 Ru; N to 1 Ru (×4)"}, "after": {"eV_against_the_top_on_the_structures_mesh": -0.82, "parting_C2–H5_Å": 2.65, "bonded": "Ru to 3 Ru; C to 1 Ru (×3); H to 3 Ru; N to 1 Ru (×4)"}}, "at_the_top": {"bonds_to_the_slab_Å": {"Ru1–Ru(s)": [2.5, 2.54, 2.96], "C2–Ru(s)": [2.31], "H5–Ru(s)": [1.68], "N6–Ru(s)": [2.14], "C7–Ru(s)": [2.22], "N12–Ru(s)": [2.13], "N21–Ru(s)": [2.1], "C22–Ru(s)": [2.21], "N27–Ru(s)": [2.09]}, "own_bonds_Å": {"Ru1–N6": 2.09, "C2–N6": 1.43, "N6–C7": 1.46, "C7–C8": 1.51, "Ru1–N12": 2.15, "C7–N12": 1.47, "N12–C13": 1.47, "Ru1–N21": 2.02, "C17–N21": 1.46, "N21–C22": 1.47, "C22–C23": 1.51, "Ru1–N27": 2.1, "C22–N27": 1.48, "N27–C28": 1.46}, "bader_charge_e": -0.83, "bader_charges_e": {"Ru1": 0.73, "C2": 0.23, "N6": -1.0, "C7": 0.46, "C8": 0.02, "N12": -0.97, "C13": 0.32, "C17": 0.32, "N21": -0.97, "C22": 0.43, "C23": 0.02, "N27": -0.96, "C28": 0.32}, "work_function_eV": {"clean": 5.29, "with_it": 3.94}, "d_band_centre_of_the_bonded_atoms_when_clean_eV": -1.46, "largest_move_of_a_slab_atom_Å": 0.17, "wavenumbers_cm-1": "955i 72 91 104 115 149 155 164 179 180 215 231 246 248 263 270 275 282 293 313 320 326 328 343 352 357 388 396 450 479 515 520 555 559 597 605 700 717 786 809 836 997 999 1013 1019 1054 1064 1073 1076 1080 1088 1113 1120 1125 1139 1152 1169 1190 1205 1340 1341 1375 1381 1385 1395 1401 1406 1409 1414 1421 1425 1428 1431 1438 1447 1838 2835 2879 2882 2888 2892 2928 2934 2947 2948 2996 3001 3004 3005 3015 3028 3033 3033", "structure_Å": "Ru1 0.00 0.00 2.05; C2 1.66 -2.87 2.24; H3 2.27 -3.07 3.14; H4 0.70 -3.40 2.33; H5 2.85 -3.55 1.54; N6 1.48 -1.48 1.99; C7 2.66 -0.62 2.09; C8 3.65 -0.93 3.18; H9 4.12 -1.91 3.02; H10 4.47 -0.20 3.17; H11 3.17 -0.92 4.18; N12 2.03 0.71 2.10; C13 2.50 1.67 3.10; H14 1.98 2.62 2.95; H15 2.33 1.31 4.13; H16 3.58 1.88 2.97; C17 -1.11 2.80 2.89; H18 -1.24 2.58 3.96; H19 -1.87 3.56 2.59; H20 -0.12 3.24 2.72; N21 -1.25 1.59 2.09; C22 -2.54 0.87 2.11; C23 -3.52 1.26 3.20; H24 -3.82 2.31 3.09; H25 -3.09 1.11 4.21; H26 -4.43 0.65 3.11; N27 -2.04 -0.53 2.13; C28 -2.62 -1.47 3.09; H29 -2.46 -1.13 4.12; H30 -2.14 -2.45 2.95; H31 -3.70 -1.59 2.91; Ru(s) 0.82 -1.14 -0.02; Ru(s) -0.65 1.46 0.08; Ru(s) -1.97 -1.04 0.10; Ru(s) 2.09 -3.43 0.04; Ru(s) 3.47 -0.99 0.05; Ru(s) 2.10 1.31 0.06; Ru(s) -3.33 1.29 0.09"}}, "notes": ["Whatever has over nine atoms other than H is in a wider cell than the rest. Each energy is taken against its own cell's clean slab."], "run_times": ["a search for a fragment's poses with the learned potential PET-MAD (131 atoms): 366 s on 16 vCPUs (AMD EPYC).", "a search for a step's saddles with the learned potential PET-MAD (131 atoms): 942 s on 16 vCPUs (AMD EPYC).", "rev-vdW-DF2 search for a saddle and its ends in our DFT code, with the learned potential PET-MAD choosing the steps (131 atoms): 1,394 s on 16 vCPUs (AMD EPYC).", "rev-vdW-DF2 relaxation of a slab in our DFT code (100 atoms): 82 s on 16 vCPUs (AMD EPYC).", "rev-vdW-DF2 single point on a slab in our DFT code, with a search for lower electronic states, 3 runs (100 to 131 atoms): 47 to 932 s each on 16 vCPUs (AMD EPYC).", "r²SCAN+rVV10 single point on a slab in our DFT code, with a search for lower electronic states, 2 runs (100 to 131 atoms): 266 to 355 s each on 16 vCPUs (AMD EPYC).", "optB88-vdW single point on a slab in our DFT code, with a search for lower electronic states, 2 runs (100 to 131 atoms): 78 to 135 s each on 16 vCPUs (AMD EPYC).", "RPBE single point on a slab in our DFT code, with a search for lower electronic states, 2 runs (100 to 131 atoms): 54 to 87 s each on 16 vCPUs (AMD EPYC).", "searches for saddles and their ends with a learned potential, and not DFT (131 atoms): 16 s on one shared H100.", "rev-vdW-DF2 force constants of an adsorbate by finite differences in our DFT code, 6 runs (131 atoms): 884 to 1,333 s each on 16 vCPUs (AMD EPYC)."]}